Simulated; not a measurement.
{"defect": "a vacancy of As", "place": "7.1 Å into the GaAs from interface 1, the upper (110) face of GaAs under HfO₂", "stack": "HfO₂ on GaAs(110)", "series": ["the As vacancy in a stack of HfO₂ on GaAs(110), by its depth at interface 1, the upper (110) face of GaAs under HfO₂"], "model": "The clean cell has 217 atoms and is 11.3 × 12.0 Å in the plane. It repeats 16 Å of GaAs and 11 Å of amorphous HfO₂, with no vacuum. The cell is a periodic stack of 16 Å of GaAs(110), at its own r²SCAN lattice in the plane, and 11 Å of amorphous HfO₂, of about 9.7 g/cm³. The channel's two faces have 10 As–Hf, 10 Ga–O, 2 Ga–H and 2 As–H bonds. The film has just enough oxygen to close every shell. The learned potentials NEP89 and PET-MAD melted the film and cooled it over about 160 ps, with restraints that kept the faces' chosen bonds, the layers and a small dipole, and kept it from crystallising. It was chosen from several such quenches for a clean gap and a weak field in the channel, in r²SCAN. r²SCAN made and undid 12 defects in it, to let it settle, and relaxed its atoms and its period. A real interface has many local structures, and this is only one model. Its faces' As was allowed to bond to the film's metal but not to O, which sets a large dipole. One As atom there is threefold. In HSE06 the film's bands, and probably its defects' levels with them, lie 1.1 eV lower against the channel than on a cation-terminated (001) face, and the barrier for electrons is 1.0 eV in place of 2.1.", "method": "Plane-wave PAW DFT in our DFT code, with waves that fade out about a cutoff of 510 eV and end at 561, the one k-point (¼, ¼, ¼) and 0.01 eV of Gaussian smearing. The meta-GGA r²SCAN and the screened hybrid HSE06 each relaxed all the atoms, at a fixed lattice. The learned potential PET-MAD, which knows no charge, relaxed 70 starts near this site and proposed 32 forms. Rough neutral single points, and then the relaxed states' orbitals, suggested which charges could be stable with the Fermi level between about -0.2 and 1.5 eV on HSE06's scale below. No charge past ±4 was tried, nor past ±2 in a cell that differs from the clean one only by an O atom or an added H. r²SCAN relaxed the likeliest forms, and some that were built by rule, with the charge +3, +2, +1, 0, −1, −2, −3 or −4. In each charge that it held, it also relaxed any new form among the lowest two that another learned potential found from those forms and 32 or more distortions. That search had two rounds, whose starts and forms are counted together, repeats included. The second had more and other distortions, and handed up to twice as many forms to r²SCAN. HSE06 relaxed the lowest of them and further starts, with the charge +3, +2, +1, 0, −1, −2 or −3. Each charge's lowest state was then solved again, in every functional, with a free spin and a search for lower electronic states. A charge counts only if it stays at the defect. Its periodic images are removed by this study's own solution of Komsa and Pasquarello's model, with a Gaussian charge and a fitted dipole between layers of calculated permittivity, lined up at the far atoms. As a check, HSE06 relaxed each state again in a cell of twice the area, without that search. A layer's band edges are calculated apart, in the same functional on a k-mesh, and lined up by the potential at its inner atoms. They are the bulk material's, and lack a thin layer's confinement, though a monolayer's are those of the lone sheet. A crystal's have r²SCAN's shift from spin–orbit coupling, which nothing else has, and a glass's lie in the tails of its bands. No energy has vibrations or temperature.", "known_errors": "Against 10 measured levels of dangling bonds at Si and SiC under SiO₂, HSE06 was 0.58 eV off on average (28% of the gap). That failed our check, as it did no better between like cases than predicting no change. On Si its +1/0 levels were on average 0.31 eV too low (28%), and its 0/−1 levels 0.13 eV too high (12%). On SiC those of a C adatom over a second-layer C, which may not be the measured centre, were 2.01 eV too high (62%). Against 46 measured levels of main-group defects in bulk crystals, placed in the middle of such stacks' channels, HSE06 gave a value for 43, and was 0.13 eV off on average (7% of the gap). That missed our marks, but beat predicting no change between like cases. Against 24 measured levels of transition metals placed likewise, HSE06 was 0.18 eV off on average (13% of the gap). That passed our check. Against 9 measured levels in insulators, which are less surely assigned, HSE06 gave a value for 7, and was 0.54 eV off on average (8% of the insulator's calculated gap), mostly too low. That missed our marks, but beat predicting no change between like cases. Against 36 measured valence offsets at insulators, HSE06 was 0.73 eV off on average (36% of their size), mostly too low. That missed our marks, but beat predicting no change between like cases. HSE06's isotropic hyperfine couplings were a median of 22% from 9 measured ones. That missed our marks, but beat predicting no change between like cases. This stack's HSE06 barrier for holes from GaAs into amorphous HfO₂, as a mean over its interfaces, is 0.92 eV (38%) over the median of 3 laboratories' measurements, which span 0.8 eV. This stack's HSE06 barrier for electrons from the valence edge of GaAs into amorphous HfO₂, as a mean over its interfaces, is 1.04 eV (32%) under one laboratory's measurement. A 4×4 k-mesh moved r²SCAN's formation energies of seven defects by up to 0.03 eV (about 1%) in a stack on Si that is 12 Å wide, and a Si vacancy's by 0.18 eV (about 5%) in one of 11 Å. The search for forms had one round unless the method says two, and it can miss a lower one, above all in a glass. After one round, a harder search put some charge over 0.1 eV lower in r²SCAN in 18 of 70 random defects, by 0.55 eV on average (19% of those formation energies) and up to 1.3. After two, a third round did so in 8 of 50 others, by 0.47 eV on average (23% of those formation energies) and up to 1.0. A state with fewer than two unpaired electrons had our DFT code's light search for lower electronic states, and its standard one lowered none of 180 such states. In 139 defects, VASP's r²SCAN levels on the same structures differed by 0.02 eV on average (0.8% of the first layer's HSE06 gap).", "notes": ["In HSE06's charge −2 and −3 a neighbouring Ga has moved into the vacant site and left its own, which makes another defect. So a level between such a charge and another joins two different defects.", "In charge −2 the atoms ended in different forms in HSE06 and r²SCAN, so part of their difference is one of structure.", "At a level outside the gap of GaAs, one of the two charges would in time give its carrier to those bands. It stays at the defect here, since this thin cell's gap is wider or its own atoms hold it."], "conventions": "Edges, levels and orbitals count from each functional's own valence edge of GaAs, where that layer comes nearest to the defect. A formation energy has the Fermi level there, and exchanges atoms with grey As. A solid element has its r²SCAN structure, with rVV10 for As, a dense k-mesh, and no spin unless it's Cr, Mn, Fe, Co or Ni. Atoms keep their numbers in the clean stack. The near atoms' places count from the defect's centre, with z across the layers. Each is at its periodic image nearest that, so a bond may cross the cell's edge. An IAO charge is an atom's charge in our DFT code's intrinsic atomic orbitals. A distortion includes any shift of whole layers against each other, which so small a cell can exaggerate.", "the_site_in_the_clean_stack_in_HSE06": {"atoms": [{"atom": "As57", "bonds_angstrom": ["Ga 2.446", "Ga 2.451", "Ga 2.459", "Ga 2.459"], "bond_angles_degrees": [107.4, 108.3, 108.9, 109.7, 109.7, 112.8], "iao_charge": -0.08}], "distances_between_its_neighbours_angstrom": [3.95, 3.97, 3.99, 4.01, 4.02, 4.09]}, "band_edges_eV": {"HSE06": {"GaAs": {"valence": 0.0, "conduction": 1.25}, "amorphous HfO₂": {"valence": -3.4, "conduction": 2.16}}, "HISS": {"GaAs": {"valence": 0.0, "conduction": 1.62}, "amorphous HfO₂": {"valence": -3.85, "conduction": 2.51}}, "TASK": {"GaAs": {"valence": 0.0, "conduction": 1.56}, "amorphous HfO₂": {"valence": -3.04, "conduction": 2.28}}, "r²SCAN": {"GaAs": {"valence": 0.0, "conduction": 0.85}, "amorphous HfO₂": {"valence": -2.86, "conduction": 1.59}}, "G₀W₀ from HSE06, in the bulk crystal, on HSE06's scale, with no like correction to the defect's levels": {"known_error": "G₀W₀'s edges aren't shown to be better than the hybrids'. It has no vertex terms or vibrations, its gap of Si is 1.41 eV, or 26% over the 1.12 measured at room temperature, and a start from r²SCAN made seven crystals' gaps 6 to 15% narrower.", "GaAs": {"valence": -0.58, "conduction": 0.91}}}, "lowest held charges as the Fermi level rises through the gap of GaAs": {"HSE06": ["+1", "−1", "−3"], "HISS": ["+3", "+1", "−1", "−3"], "TASK": ["+1", "−1", "−3"], "r²SCAN": ["+1", "−1", "−3"]}, "charge_transition_levels": [{"charges": "+3/+2", "eV": {"HSE06": 0.08, "HISS": 0.26, "TASK": -0.09, "r²SCAN": -0.17}, "against GaAs": {"in the gap": ["HSE06", "HISS"], "under the valence edge": ["TASK", "r²SCAN"]}, "in_HSE06": {"both_charges_can_be_the_lowest": false, "from the edges of GaAs, eV": {"over_valence": 0.08, "under_conduction": 1.17}, "from the edges of amorphous HfO₂, eV": {"over_valence": 3.48, "under_conduction": 2.08}, "at the fixed atoms of charge +3": {"vertical_level_eV": 0.47, "relaxation_energy_eV": 0.39}, "at the fixed atoms of charge +2": {"vertical_level_eV": -0.38, "relaxation_energy_eV": 0.46}, "eV in a cell of twice the area": 0.16}}, {"charges": "+3/+1", "eV": {"HSE06": -0.12, "HISS": 0.1, "TASK": -0.4, "r²SCAN": -0.34}, "against GaAs": {"under the valence edge": ["HSE06", "TASK", "r²SCAN"], "in the gap": ["HISS"]}, "in_HSE06": {"both_charges_can_be_the_lowest": true, "mass_weighted_distortion_angstrom_root_u": 13.9, "from the edges of GaAs, eV": {"over_valence": -0.12, "under_conduction": 1.37}, "from the edges of amorphous HfO₂, eV": {"over_valence": 3.28, "under_conduction": 2.28}, "eV in a cell of twice the area": -0.07}}, {"charges": "+2/+1", "eV": {"HSE06": -0.32, "HISS": -0.05, "TASK": -0.71, "r²SCAN": -0.5}, "against GaAs": {"under the valence edge": ["HSE06", "HISS", "TASK", "r²SCAN"]}, "in_HSE06": {"both_charges_can_be_the_lowest": false, "from the edges of GaAs, eV": {"over_valence": -0.32, "under_conduction": 1.57}, "from the edges of amorphous HfO₂, eV": {"over_valence": 3.08, "under_conduction": 2.48}, "at the fixed atoms of charge +2": {"vertical_level_eV": 0.45, "relaxation_energy_eV": 0.78}, "eV in a cell of twice the area": -0.3}}, {"charges": "+1/0", "eV": {"HSE06": 0.74, "HISS": 0.98, "TASK": 0.6, "r²SCAN": 0.48}, "against GaAs": {"in the gap": ["HSE06", "HISS", "TASK", "r²SCAN"]}, "in_HSE06": {"both_charges_can_be_the_lowest": false, "mass_weighted_distortion_angstrom_root_u": 5.6, "note": "The two charges differ in their bonds, so the distortion and any relaxation energy include that rebonding, which may have a barrier.", "from the edges of GaAs, eV": {"over_valence": 0.74, "under_conduction": 0.51}, "from the edges of amorphous HfO₂, eV": {"over_valence": 4.14, "under_conduction": 1.41}, "at the fixed atoms of charge +1": {"vertical_level_eV": 1.18, "relaxation_energy_eV": 0.44}, "at the fixed atoms of charge 0": {"vertical_level_eV": 0.31, "relaxation_energy_eV": 0.43}, "eV in a cell of twice the area": 0.79}}, {"charges": "+1/−1", "eV": {"HSE06": 0.64, "HISS": 0.93, "TASK": 0.58, "r²SCAN": 0.42}, "against GaAs": {"in the gap": ["HSE06", "HISS", "TASK", "r²SCAN"]}, "in_HSE06": {"both_charges_can_be_the_lowest": true, "mass_weighted_distortion_angstrom_root_u": 16.9, "note": "The two charges differ in their bonds, so the distortion and any relaxation energy include that rebonding, which may have a barrier.", "from the edges of GaAs, eV": {"over_valence": 0.64, "under_conduction": 0.61}, "from the edges of amorphous HfO₂, eV": {"over_valence": 4.04, "under_conduction": 1.52}, "eV in a cell of twice the area": 0.64}}, {"charges": "0/−1", "eV": {"HSE06": 0.54, "HISS": 0.88, "TASK": 0.56, "r²SCAN": 0.36}, "against GaAs": {"in the gap": ["HSE06", "HISS", "TASK", "r²SCAN"]}, "in_HSE06": {"both_charges_can_be_the_lowest": false, "mass_weighted_distortion_angstrom_root_u": 14.9, "note": "The two charges differ in their bonds, so the distortion and any relaxation energy include that rebonding, which may have a barrier.", "from the edges of GaAs, eV": {"over_valence": 0.54, "under_conduction": 0.71}, "from the edges of amorphous HfO₂, eV": {"over_valence": 3.94, "under_conduction": 1.62}, "at the fixed atoms of charge 0": {"vertical_level_eV": 1.17, "relaxation_energy_eV": 0.63}, "at the fixed atoms of charge −1": {"vertical_level_eV": 0.01, "relaxation_energy_eV": 0.53}, "eV in a cell of twice the area": 0.48}}, {"charges": "−1/−2", "eV": {"HSE06": 1.31, "HISS": 1.47, "TASK": 1.12, "r²SCAN": 0.89}, "against GaAs": {"over the conduction edge": ["HSE06", "r²SCAN"], "in the gap": ["HISS", "TASK"]}, "in_HSE06": {"both_charges_can_be_the_lowest": false, "mass_weighted_distortion_angstrom_root_u": 18.5, "note": "The two charges differ in their bonds, so the distortion and any relaxation energy include that rebonding, which may have a barrier.", "from the edges of GaAs, eV": {"over_valence": 1.31, "under_conduction": -0.06}, "from the edges of amorphous HfO₂, eV": {"over_valence": 4.71, "under_conduction": 0.84}, "at the fixed atoms of charge −1": {"vertical_level_eV": 1.61, "relaxation_energy_eV": 0.3}, "at the fixed atoms of charge −2": {"vertical_level_eV": 0.49, "relaxation_energy_eV": 0.83}, "eV in a cell of twice the area": 1.28}}, {"charges": "−1/−3", "eV": {"HSE06": 1.01, "HISS": 1.11, "TASK": 0.84, "r²SCAN": 0.7}, "against GaAs": {"in the gap": ["HSE06", "HISS", "TASK", "r²SCAN"]}, "in_HSE06": {"both_charges_can_be_the_lowest": true, "mass_weighted_distortion_angstrom_root_u": 21.8, "note": "The two charges differ in their bonds, so the distortion and any relaxation energy include that rebonding, which may have a barrier.", "from the edges of GaAs, eV": {"over_valence": 1.01, "under_conduction": 0.24}, "from the edges of amorphous HfO₂, eV": {"over_valence": 4.41, "under_conduction": 1.14}, "eV in a cell of twice the area": 1.0}}, {"charges": "−2/−3", "eV": {"HSE06": 0.71, "HISS": 0.75, "TASK": 0.57, "r²SCAN": 0.5}, "against GaAs": {"in the gap": ["HSE06", "HISS", "TASK", "r²SCAN"]}, "in_HSE06": {"both_charges_can_be_the_lowest": false, "mass_weighted_distortion_angstrom_root_u": 6.8, "from the edges of GaAs, eV": {"over_valence": 0.71, "under_conduction": 0.54}, "from the edges of amorphous HfO₂, eV": {"over_valence": 4.11, "under_conduction": 1.44}, "at the fixed atoms of charge −2": {"vertical_level_eV": 1.14, "relaxation_energy_eV": 0.43}, "at the fixed atoms of charge −3": {"vertical_level_eV": 0.53, "relaxation_energy_eV": 0.18}, "eV in a cell of twice the area": 0.72}}], "U = E(q+1) + E(q−1) − 2E(q), in eV, by q": {"+2": {"HSE06": -0.4, "HISS": -0.3, "TASK": -0.62, "r²SCAN": -0.34}, "+1": {"HSE06": 1.07, "HISS": 1.03, "TASK": 1.32, "r²SCAN": 0.98}, "0": {"HSE06": -0.2, "HISS": -0.1, "TASK": -0.05, "r²SCAN": -0.11}, "−1": {"HSE06": 0.77, "HISS": 0.58, "TASK": 0.57, "r²SCAN": 0.53}, "−2": {"HSE06": -0.6, "HISS": -0.72, "TASK": -0.55, "r²SCAN": -0.39}}, "charge_states": [{"charge": "+3", "formation_energy_eV": {"HSE06": 3.16, "HISS": 2.99, "r²SCAN": 3.84}, "in_HSE06": {"net_spin_moment_mu_B": 0, "atoms": [{"atom": "Ga67", "bonds_angstrom": {"As79": 2.391, "As62": 2.391, "As64": 2.395}, "bond_angles_degrees": [117.5, 117.7, 119.5], "iao_charge": 0.24, "iao_charge_in_the_clean_stack": 0.08}, {"atom": "Ga46", "bonds_angstrom": {"As31": 2.385, "As39": 2.387, "As41": 2.398}, "bond_angles_degrees": [117.0, 118.6, 120.3], "iao_charge": 0.24, "iao_charge_in_the_clean_stack": 0.08}, {"atom": "Ga58", "bonds_angstrom": {"As47": 2.395, "As70": 2.399, "As60": 2.402}, "bond_angles_degrees": [116.3, 119.6, 120.1], "iao_charge": 0.26, "iao_charge_in_the_clean_stack": 0.08}, {"atom": "Ga56", "bonds_angstrom": {"As45": 2.391, "As68": 2.395, "As55": 2.399}, "bond_angles_degrees": [116.2, 118.7, 121.2], "iao_charge": 0.26, "iao_charge_in_the_clean_stack": 0.08}], "distances_across_the_defect_angstrom": {"Ga67–Ga58": 4.8, "Ga67–Ga46": 4.8, "Ga46–Ga56": 4.86, "Ga58–Ga56": 4.9, "Ga67–Ga56": 4.92, "Ga46–Ga58": 4.99}, "largest_move_of_a_host_atom_angstrom": {"within 5 Å": 0.57, "beyond": 0.1}, "localised_orbitals": [{"eV": 0.46, "spin": "both", "filling": 0.0, "share_on_the_near_atoms": 0.7, "largest_shares": {"Ga56": 0.15, "Ga58": 0.14, "Ga46": 0.12, "Ga67": 0.11}}, {"eV": 1.19, "spin": "both", "filling": 0.0, "share_on_the_near_atoms": 0.56, "largest_shares": {"Ga58": 0.15, "Ga56": 0.11, "Ga46": 0.07, "Ga67": 0.05}}, {"eV": 1.31, "spin": "both", "filling": 0.0, "share_on_the_near_atoms": 0.47, "largest_shares": {"Ga67": 0.15, "Ga56": 0.07, "Ga58": 0.06, "Ga76": 0.03}}], "included_correction_for_periodic_images_eV": 0.6, "near_atoms_angstrom": {"Ga67": [-1.73, -0.02, 2.39], "Ga46": [-1.71, 0.03, -2.41], "Ga58": [1.78, -2.43, 0.17], "Ga56": [1.75, 2.47, -0.04], "As79": [0.23, 0.0, 3.75], "As47": [2.85, -1.96, -1.92], "As39": [-2.84, 2.06, -1.88], "As60": [-0.04, -3.99, 0.11], "As41": [-2.86, -2.02, -1.93], "As55": [-0.05, 4.05, 0.08], "As31": [0.01, 0.01, -4.06], "As45": [2.86, 2.02, -2.1], "As68": [2.92, 2.04, 2.01], "As62": [-2.91, 2.05, 2.12], "As64": [-2.97, -2.05, 2.12], "As70": [2.96, -2.04, 2.22], "Ga36": [1.37, -2.0, -3.9]}}, "change of HSE06's formation energy in a cell of twice the area, eV": -0.09}, {"charge": "+2", "formation_energy_eV": {"HSE06": 3.24, "HISS": 3.25, "r²SCAN": 3.67}, "in_HSE06": {"net_spin_moment_mu_B": 1, "atoms": [{"atom": "Ga67", "bonds_angstrom": {"As79": 2.408, "As62": 2.415, "As64": 2.416}, "bond_angles_degrees": [113.3, 114.7, 116.5], "iao_charge": 0.16, "iao_charge_in_the_clean_stack": 0.08}, {"atom": "Ga46", "bonds_angstrom": {"As39": 2.4, "As31": 2.403, "As41": 2.411}, "bond_angles_degrees": [114.9, 115.9, 117.6], "iao_charge": 0.17, "iao_charge_in_the_clean_stack": 0.08}, {"atom": "Ga58", "bonds_angstrom": {"As47": 2.417, "As60": 2.421, "As70": 2.426}, "bond_angles_degrees": [113.1, 114.9, 115.8], "iao_charge": 0.13, "iao_charge_in_the_clean_stack": 0.08}, {"atom": "Ga56", "bonds_angstrom": {"As45": 2.416, "As68": 2.418, "As55": 2.421}, "bond_angles_degrees": [112.7, 114.5, 117.4], "iao_charge": 0.14, "iao_charge_in_the_clean_stack": 0.08}], "distances_across_the_defect_angstrom": {"Ga67–Ga58": 4.34, "Ga67–Ga46": 4.42, "Ga58–Ga56": 4.42, "Ga46–Ga56": 4.45, "Ga67–Ga56": 4.47, "Ga46–Ga58": 4.56}, "largest_move_of_a_host_atom_angstrom": {"within 5 Å": 0.3, "beyond": 0.05}, "hirshfeld_spins": {"Ga58": 0.18, "Ga56": 0.17, "Ga67": 0.13, "Ga46": 0.11}, "hyperfine_couplings_MHz": [{"atom": "Ga58", "isotope": "Ga-69", "isotropic": 167.1, "principal_values": [132.0, 132.7, 236.5]}, {"atom": "Ga56", "isotope": "Ga-69", "isotropic": 154.7, "principal_values": [123.6, 124.1, 216.5]}, {"atom": "Ga67", "isotope": "Ga-69", "isotropic": 50.7, "principal_values": [28.1, 28.7, 95.3]}, {"atom": "Ga46", "isotope": "Ga-69", "isotropic": 31.3, "principal_values": [12.9, 13.0, 68.1]}], "localised_orbitals": [{"eV": -0.31, "spin": "up", "filling": 1.0, "share_on_the_near_atoms": 0.74, "largest_shares": {"Ga58": 0.17, "Ga56": 0.15, "Ga67": 0.11, "Ga46": 0.1}}, {"eV": 0.41, "spin": "down", "filling": 0.0, "share_on_the_near_atoms": 0.74, "largest_shares": {"Ga58": 0.15, "Ga56": 0.15, "Ga67": 0.12, "Ga46": 0.12}}, {"eV": 1.0, "spin": "up", "filling": 0.0, "share_on_the_near_atoms": 0.67, "largest_shares": {"Ga56": 0.15, "Ga58": 0.11, "Ga67": 0.11, "Ga46": 0.08}}, {"eV": 1.24, "spin": "up", "filling": 0.0, "share_on_the_near_atoms": 0.62, "largest_shares": {"Ga67": 0.13, "Ga58": 0.12, "Ga56": 0.08, "Ga46": 0.06}}], "included_correction_for_periodic_images_eV": 0.26, "near_atoms_angstrom": {"Ga67": [-1.58, -0.02, 2.19], "Ga58": [1.59, -2.18, 0.17], "Ga56": [1.57, 2.24, -0.03], "Ga46": [-1.6, 0.03, -2.23], "As79": [0.22, 0.0, 3.79], "As47": [2.83, -1.96, -1.89], "As39": [-2.84, 2.05, -1.87], "As60": [-0.03, -3.98, 0.11], "As41": [-2.86, -2.01, -1.92], "As31": [0.0, 0.01, -4.03], "As55": [-0.05, 4.03, 0.08], "As45": [2.84, 2.01, -2.08], "As68": [2.89, 2.03, 1.99], "As62": [-2.88, 2.02, 2.1], "As64": [-2.94, -2.02, 2.11], "As70": [2.92, -2.02, 2.19], "Ga36": [1.38, -1.99, -3.88]}}, "change of HSE06's formation energy in a cell of twice the area, eV": -0.01}, {"charge": "+1", "formation_energy_eV": {"HSE06": 2.91, "HISS": 3.2, "r²SCAN": 3.17}, "in_HSE06": {"net_spin_moment_mu_B": 0, "atoms": [{"atom": "Ga67", "bonds_angstrom": {"As62": 2.514, "As64": 2.515, "As79": 2.581}, "bond_angles_degrees": [97.7, 98.3, 100.9], "iao_charge": 0.0, "iao_charge_in_the_clean_stack": 0.08}, {"atom": "Ga46", "bonds_angstrom": {"As39": 2.486, "As41": 2.493, "As31": 2.613}, "bond_angles_degrees": [97.2, 97.6, 104.3], "iao_charge": -0.01, "iao_charge_in_the_clean_stack": 0.08}, {"atom": "Ga58", "bonds_angstrom": {"As47": 2.4, "As60": 2.403, "As70": 2.409}, "bond_angles_degrees": [116.0, 116.8, 118.6], "iao_charge": 0.22, "iao_charge_in_the_clean_stack": 0.08}, {"atom": "Ga56", "bonds_angstrom": {"As45": 2.399, "As55": 2.403, "As68": 2.404}, "bond_angles_degrees": [115.6, 116.8, 120.5], "iao_charge": 0.23, "iao_charge_in_the_clean_stack": 0.08}], "distances_across_the_defect_angstrom": {"Ga67–Ga46": 2.89, "Ga67–Ga58": 4.03, "Ga46–Ga56": 4.11, "Ga46–Ga58": 4.14, "Ga67–Ga56": 4.16, "Ga58–Ga56": 4.73}, "largest_move_of_a_host_atom_angstrom": {"within 5 Å": 0.57, "beyond": 0.18}, "localised_orbitals": [{"eV": 1.14, "spin": "both", "filling": 0.0, "share_on_the_near_atoms": 0.65, "largest_shares": {"Ga56": 0.19, "Ga58": 0.16, "Ga67": 0.06, "Ga46": 0.04}}, {"eV": 1.35, "spin": "both", "filling": 0.0, "share_on_the_near_atoms": 0.58, "largest_shares": {"Ga46": 0.17, "Ga67": 0.13, "As31": 0.06, "As79": 0.04}}, {"eV": 1.6, "spin": "both", "filling": 0.0, "share_on_the_near_atoms": 0.55, "largest_shares": {"Ga58": 0.15, "Ga56": 0.14, "As60": 0.04, "As55": 0.04}}], "included_correction_for_periodic_images_eV": 0.07, "near_atoms_angstrom": {"Ga46": [-1.36, 0.0, -1.42], "Ga67": [-1.36, -0.03, 1.46], "Ga58": [1.67, -2.33, 0.17], "Ga56": [1.67, 2.4, -0.03], "As79": [0.1, -0.03, 3.59], "As31": [-0.1, 0.02, -3.71], "As39": [-2.81, 1.98, -1.83], "As41": [-2.83, -1.95, -1.89], "As47": [2.84, -1.96, -1.89], "As62": [-2.82, 1.94, 2.06], "As60": [-0.05, -4.0, 0.12], "As64": [-2.88, -1.94, 2.06], "As55": [-0.06, 4.05, 0.09], "As45": [2.86, 2.01, -2.08], "As68": [2.89, 2.03, 2.01], "As70": [2.93, -2.03, 2.2], "Ga36": [1.34, -1.93, -3.85]}}, "change of HSE06's formation energy in a cell of twice the area, eV": 0.01, "higher_forms_without_the_electronic_search": {"r²SCAN": [{"eV_higher": 0.05, "net_spin_moment_mu_B": 0}, {"eV_higher": 0.14, "net_spin_moment_mu_B": 0}]}}, {"charge": "0", "formation_energy_eV": {"HSE06": 3.66, "HISS": 4.18, "r²SCAN": 3.64}, "in_HSE06": {"net_spin_moment_mu_B": 1, "atoms": [{"atom": "Ga67", "bonds_angstrom": {"As62": 2.511, "As64": 2.516, "As79": 2.595, "Ga46": 2.803}, "bond_angles_degrees": [97.6, 98.1, 102.0, 103.8, 106.1, 143.3], "iao_charge": 0.01, "iao_charge_in_the_clean_stack": 0.08}, {"atom": "Ga46", "bonds_angstrom": {"As39": 2.489, "As41": 2.517, "As31": 2.657, "Ga67": 2.803}, "bond_angles_degrees": [95.0, 96.3, 100.3, 101.2, 103.3, 153.3], "iao_charge": 0.01, "iao_charge_in_the_clean_stack": 0.08}, {"atom": "Ga58", "bonds_angstrom": {"As47": 2.404, "As60": 2.41, "As70": 2.413}, "bond_angles_degrees": [115.5, 116.2, 117.7], "iao_charge": 0.2, "iao_charge_in_the_clean_stack": 0.08}, {"atom": "Ga56", "bonds_angstrom": {"As45": 2.477, "As55": 2.491, "As68": 2.492}, "bond_angles_degrees": [103.7, 105.5, 109.1], "iao_charge": -0.01, "iao_charge_in_the_clean_stack": 0.08}], "distances_across_the_defect_angstrom": {"Ga67–Ga46": 2.8, "Ga46–Ga56": 3.51, "Ga67–Ga56": 3.68, "Ga67–Ga58": 4.02, "Ga46–Ga58": 4.09, "Ga58–Ga56": 4.2}, "new_bonds_angstrom": {"Ga46–Ga67": 2.8}, "largest_move_of_a_host_atom_angstrom": {"within 5 Å": 0.65, "beyond": 0.21}, "hirshfeld_spins": {"Ga56": 0.34, "Ga67": 0.07, "As45": 0.07, "As68": 0.05}, "hyperfine_couplings_MHz": [{"atom": "Ga56", "isotope": "Ga-69", "isotropic": 1910.6, "principal_values": [1842.9, 1845.5, 2043.3]}, {"atom": "Ga67", "isotope": "Ga-69", "isotropic": 477.9, "principal_values": [464.1, 468.7, 501.1]}, {"atom": "As45", "isotope": "As-75", "isotropic": 117.8, "principal_values": [95.7, 99.4, 158.2]}, {"atom": "As55", "isotope": "As-75", "isotropic": 131.1, "principal_values": [117.9, 123.0, 152.5]}], "localised_orbitals": [{"eV": 0.37, "spin": "up", "filling": 1.0, "share_on_the_near_atoms": 0.7, "largest_shares": {"Ga56": 0.27, "Ga67": 0.07, "As45": 0.06, "Ga46": 0.05}}, {"eV": 1.14, "spin": "down", "filling": 0.0, "share_on_the_near_atoms": 0.66, "largest_shares": {"Ga56": 0.21, "Ga58": 0.09, "Ga67": 0.07, "As45": 0.05}}, {"eV": 1.49, "spin": "up", "filling": 0.0, "share_on_the_near_atoms": 0.57, "largest_shares": {"Ga46": 0.14, "Ga67": 0.1, "Ga58": 0.07, "As31": 0.05}}, {"eV": 1.53, "spin": "down", "filling": 0.0, "share_on_the_near_atoms": 0.57, "largest_shares": {"Ga46": 0.15, "Ga67": 0.11, "As31": 0.05, "Ga58": 0.05}}], "included_correction_for_periodic_images_eV": 0.0, "near_atoms_angstrom": {"Ga46": [-1.35, 0.04, -1.35], "Ga67": [-1.41, -0.02, 1.46], "Ga56": [1.34, 1.9, -0.05], "Ga58": [1.66, -2.28, 0.17], "As79": [0.09, -0.03, 3.57], "As31": [-0.1, 0.03, -3.69], "As39": [-2.81, 2.0, -1.82], "As41": [-2.82, -1.93, -1.88], "As47": [2.85, -1.96, -1.89], "As68": [2.84, 2.03, 1.93], "As55": [-0.01, 3.99, 0.09], "As60": [-0.04, -3.99, 0.12], "As62": [-2.83, 1.95, 2.07], "As45": [2.83, 2.03, -2.03], "As64": [-2.91, -1.95, 2.07], "As70": [2.94, -2.03, 2.2], "Ga36": [1.33, -1.92, -3.83]}}, "change of HSE06's formation energy in a cell of twice the area, eV": 0.06, "higher_forms_without_the_electronic_search": {"r²SCAN": [{"eV_higher": 0.06, "net_spin_moment_mu_B": 1, "new_bonds_angstrom": {"Ga46–Ga67": 2.8}}, {"eV_higher": 0.16, "net_spin_moment_mu_B": 1, "new_bonds_angstrom": {"Ga46–Ga56": 2.84}}]}}, {"charge": "−1", "formation_energy_eV": {"HSE06": 4.19, "HISS": 5.06, "r²SCAN": 4.01}, "in_HSE06": {"net_spin_moment_mu_B": 0, "atoms": [{"atom": "Ga67", "bonds_angstrom": {"As79": 2.48, "As64": 2.506, "As62": 2.709, "Ga58": 2.765}, "bond_angles_degrees": [92.7, 95.7, 96.4, 107.1, 108.6, 152.1], "iao_charge": 0.02, "iao_charge_in_the_clean_stack": 0.08}, {"atom": "Ga46", "bonds_angstrom": {"As39": 2.473, "As31": 2.495, "As41": 2.687, "Ga56": 2.759}, "bond_angles_degrees": [95.1, 96.0, 102.3, 103.0, 108.5, 148.4], "iao_charge": 0.03, "iao_charge_in_the_clean_stack": 0.08}, {"atom": "Ga58", "bonds_angstrom": {"As60": 2.474, "As70": 2.52, "As47": 2.649, "Ga67": 2.765}, "bond_angles_degrees": [95.8, 98.1, 101.3, 105.5, 107.1, 145.3], "iao_charge": 0.02, "iao_charge_in_the_clean_stack": 0.08}, {"atom": "Ga56", "bonds_angstrom": {"As55": 2.487, "As45": 2.493, "As68": 2.714, "Ga46": 2.759}, "bond_angles_degrees": [94.2, 94.2, 103.5, 105.1, 109.0, 147.5], "iao_charge": 0.03, "iao_charge_in_the_clean_stack": 0.08}], "distances_across_the_defect_angstrom": {"Ga46–Ga56": 2.76, "Ga67–Ga58": 2.76, "Ga67–Ga46": 3.55, "Ga67–Ga56": 3.66, "Ga58–Ga56": 3.69, "Ga46–Ga58": 3.7}, "new_bonds_angstrom": {"Ga46–Ga56": 2.76, "Ga58–Ga67": 2.76}, "largest_move_of_a_host_atom_angstrom": {"within 5 Å": 0.64, "beyond": 0.21}, "localised_orbitals": [{"eV": 0.07, "spin": "both", "filling": 1.0, "share_on_the_near_atoms": 0.63, "largest_shares": {"Ga56": 0.08, "Ga67": 0.08, "Ga58": 0.07, "Ga46": 0.06}}, {"eV": 1.57, "spin": "both", "filling": 0.0, "share_on_the_near_atoms": 0.54, "largest_shares": {"Ga46": 0.1, "Ga56": 0.1, "Ga67": 0.07, "Ga58": 0.05}}, {"eV": 1.8, "spin": "both", "filling": 0.0, "share_on_the_near_atoms": 0.56, "largest_shares": {"Ga58": 0.1, "Ga67": 0.1, "Ga56": 0.06, "Ga46": 0.06}}], "included_correction_for_periodic_images_eV": 0.05, "near_atoms_angstrom": {"Ga46": [-1.02, 0.42, -1.72], "Ga67": [-1.02, -0.42, 1.73], "Ga56": [0.97, 1.79, -0.4], "Ga58": [1.0, -1.8, 0.45], "As47": [2.61, -1.85, -1.66], "As41": [-2.65, -1.71, -1.82], "As68": [2.65, 1.91, 1.73], "As62": [-2.66, 1.72, 1.99], "As79": [0.18, -0.08, 3.86], "As31": [-0.03, 0.09, -3.99], "As39": [-2.83, 2.09, -1.89], "As55": [-0.05, 4.02, 0.05], "As60": [-0.04, -4.02, 0.15], "As45": [2.8, 2.07, -2.08], "As70": [2.82, -2.07, 2.17], "As64": [-2.89, -2.05, 2.12], "Ga36": [1.37, -1.88, -3.78]}}, "change of HSE06's formation energy in a cell of twice the area, eV": 0.0, "higher_forms_without_the_electronic_search": {"HSE06": [{"eV_higher": 0.15, "net_spin_moment_mu_B": 0, "new_bonds_angstrom": {"Ga46–Ga56": 2.69, "Ga46–Ga67": 2.58}, "broken_bonds_angstrom": {"As31–Ga46": 3.04}}], "r²SCAN": [{"eV_higher": 0.11, "net_spin_moment_mu_B": 0, "new_bonds_angstrom": {"Ga46–Ga56": 2.68, "Ga46–Ga67": 2.58}, "broken_bonds_angstrom": {"As31–Ga46": 3.04}}, {"eV_higher": 0.26, "net_spin_moment_mu_B": 0, "new_bonds_angstrom": {"Ga46–Ga67": 2.64, "Ga56–Ga67": 2.57}, "broken_bonds_angstrom": {"As64–Ga67": 3.19}}, {"eV_higher": 0.33, "net_spin_moment_mu_B": 0, "new_bonds_angstrom": {"Ga46–Ga58": 2.84, "Ga56–Ga67": 2.77}}, {"eV_higher": 0.43, "net_spin_moment_mu_B": 0, "new_bonds_angstrom": {"Ga46–Ga58": 2.58, "Ga56–Ga58": 2.61}, "broken_bonds_angstrom": {"Ga58–As60": 3.09, "Ga58–As70": 3.28}}, {"eV_higher": 0.69, "net_spin_moment_mu_B": 0, "new_bonds_angstrom": {"Ga46–Ga56": 2.4, "Ga56–Ga58": 2.54, "Ga56–Ga67": 2.48}, "broken_bonds_angstrom": {"As45–Ga56": 3.83, "As55–Ga56": 3.92, "Ga56–As68": 3.93}}]}}, {"charge": "−2", "formation_energy_eV": {"HSE06": 5.51, "HISS": 6.53, "r²SCAN": 4.9}, "in_HSE06": {"net_spin_moment_mu_B": 1, "atoms": [{"atom": "Ga67", "bonds_angstrom": {"Ga56": 2.472, "Ga46": 2.612, "Ga58": 2.638}, "bond_angles_degrees": [94.6, 100.7, 101.3], "iao_charge": -0.07, "iao_charge_in_the_clean_stack": 0.08}, {"atom": "Ga46", "bonds_angstrom": {"As41": 2.452, "As39": 2.483, "As31": 2.574, "Ga67": 2.612}, "bond_angles_degrees": [101.3, 103.9, 106.2, 108.5, 115.8, 119.8], "iao_charge": 0.02, "iao_charge_in_the_clean_stack": 0.08}, {"atom": "Ga58", "bonds_angstrom": {"As60": 2.447, "As70": 2.49, "As47": 2.504, "Ga67": 2.638}, "bond_angles_degrees": [104.6, 106.5, 107.0, 109.8, 111.4, 117.5], "iao_charge": 0.04, "iao_charge_in_the_clean_stack": 0.08}, {"atom": "Ga56", "bonds_angstrom": {"As68": 2.46, "As55": 2.462, "Ga67": 2.472, "As45": 2.529}, "bond_angles_degrees": [104.8, 106.0, 107.1, 107.2, 110.5, 121.1], "iao_charge": -0.03, "iao_charge_in_the_clean_stack": 0.08}, {"atom": "As62", "bonds_angstrom": {"Ga50": 2.429, "Ga72": 2.439, "Ga76": 2.507}, "bond_angles_degrees": [101.0, 103.4, 103.4], "iao_charge": -0.13, "iao_charge_in_the_clean_stack": -0.09}, {"atom": "As64", "bonds_angstrom": {"Ga52": 2.415, "Ga69": 2.43, "Ga78": 2.452}, "bond_angles_degrees": [102.3, 102.9, 103.7], "iao_charge": -0.19, "iao_charge_in_the_clean_stack": -0.08}, {"atom": "As79", "bonds_angstrom": {"Ga94": 2.413, "Ga82": 2.443, "Ga84": 2.451}, "bond_angles_degrees": [95.9, 102.9, 111.1], "iao_charge": -0.09, "iao_charge_in_the_clean_stack": -0.1}], "distances_across_the_defect_angstrom": {"Ga67–Ga56": 2.47, "Ga67–Ga46": 2.61, "Ga67–Ga58": 2.64, "Ga46–Ga58": 3.86, "Ga46–Ga56": 3.91, "Ga58–Ga56": 3.95}, "new_bonds_angstrom": {"Ga46–Ga67": 2.61, "Ga56–Ga67": 2.47, "Ga58–Ga67": 2.64}, "broken_bonds_angstrom": {"As62–Ga67": 3.17, "As64–Ga67": 3.49, "Ga67–As79": 2.85}, "largest_move_of_a_host_atom_angstrom": {"within 5 Å": 1.76, "beyond": 0.23}, "hirshfeld_spins": {"Ga58": 0.17, "Ga67": 0.14, "Ga46": 0.1, "As62": 0.06}, "hyperfine_couplings_MHz": [{"atom": "Ga58", "isotope": "Ga-69", "isotropic": 679.7, "principal_values": [630.1, 633.3, 775.7]}, {"atom": "Ga46", "isotope": "Ga-69", "isotropic": 484.7, "principal_values": [456.6, 460.5, 537.0]}, {"atom": "As62", "isotope": "As-75", "isotropic": 196.6, "principal_values": [176.1, 178.4, 235.2]}, {"atom": "Ga67", "isotope": "Ga-69", "isotropic": -132.0, "principal_values": [-180.0, -171.4, -44.4]}], "localised_orbitals": [{"eV": 0.28, "spin": "up", "filling": 1.0, "share_on_the_near_atoms": 0.67, "largest_shares": {"Ga56": 0.13, "Ga67": 0.12, "As64": 0.11, "Ga46": 0.07}}, {"eV": 0.37, "spin": "down", "filling": 1.0, "share_on_the_near_atoms": 0.69, "largest_shares": {"Ga56": 0.14, "Ga67": 0.14, "As64": 0.1, "Ga46": 0.07}}, {"eV": 0.54, "spin": "up", "filling": 1.0, "share_on_the_near_atoms": 0.61, "largest_shares": {"Ga58": 0.1, "Ga67": 0.09, "As62": 0.08, "Ga46": 0.07}}, {"eV": 1.09, "spin": "down", "filling": 0.0, "share_on_the_near_atoms": 0.67, "largest_shares": {"Ga58": 0.15, "Ga67": 0.13, "Ga46": 0.09, "As70": 0.05}}, {"eV": 1.95, "spin": "up", "filling": 0.0, "share_on_the_near_atoms": 0.45, "largest_shares": {"Ga67": 0.16, "Ga46": 0.06, "Ga56": 0.04, "As79": 0.03}}, {"eV": 2.01, "spin": "down", "filling": 0.0, "share_on_the_near_atoms": 0.4, "largest_shares": {"Ga67": 0.14, "Ga46": 0.05, "Ga56": 0.04, "Ga19": 0.03}}], "included_correction_for_periodic_images_eV": 0.2, "near_atoms_angstrom": {"Ga67": [-0.25, 0.16, 0.68], "Ga46": [-1.48, -0.05, -1.62], "Ga58": [1.3, -1.94, 0.27], "Ga56": [1.31, 2.01, 0.2], "As79": [0.1, -0.04, 3.5], "As62": [-2.64, 1.79, 1.99], "As47": [2.73, -1.94, -1.78], "As31": [-0.12, 0.01, -3.81], "As45": [2.73, 2.02, -1.9], "As64": [-2.79, -1.78, 2.09], "As39": [-2.86, 2.0, -1.85], "As60": [-0.07, -3.97, 0.16], "As41": [-2.93, -2.0, -1.89], "As55": [-0.02, 4.08, 0.12], "As68": [2.93, 2.1, 2.05], "As70": [2.91, -2.03, 2.17], "Ga36": [1.34, -1.93, -3.79], "Ga82": [1.34, 2.03, 3.89], "Ga69": [-1.57, -3.88, 2.13], "Ga50": [-4.24, 2.01, 0.18], "Ga52": [-4.27, -2.0, 0.2], "Ga72": [-1.55, 3.97, 2.06], "Ga84": [1.44, -2.0, 4.12], "Ga94": [-1.38, -0.14, 5.4], "Ga76": [-4.06, 1.89, 4.05], "Ga78": [-4.3, -2.02, 4.01]}}, "change of HSE06's formation energy in a cell of twice the area, eV": -0.02, "higher_forms_without_the_electronic_search": {"HSE06": [{"eV_higher": 0.08, "net_spin_moment_mu_B": 1, "new_bonds_angstrom": {"Ga46–Ga56": 2.78, "Ga58–Ga67": 2.78}}], "r²SCAN": [{"eV_higher": 0.07, "net_spin_moment_mu_B": 1, "new_bonds_angstrom": {"Ga46–Ga56": 2.43, "Ga46–Ga58": 2.52, "Ga46–Ga67": 2.42}, "broken_bonds_angstrom": {"As31–Ga46": 3.76, "As39–Ga46": 3.56, "As41–Ga46": 3.62}}, {"eV_higher": 0.13, "net_spin_moment_mu_B": 1, "new_bonds_angstrom": {"Ga46–Ga56": 2.39, "Ga56–Ga58": 2.47, "Ga56–Ga67": 2.44}, "broken_bonds_angstrom": {"As45–Ga56": 3.89, "As55–Ga56": 3.95, "Ga56–As68": 3.96}}, {"eV_higher": 0.19, "net_spin_moment_mu_B": 1, "new_bonds_angstrom": {"Ga46–Ga56": 2.78, "Ga58–Ga67": 2.79}}]}}, {"charge": "−3", "formation_energy_eV": {"HSE06": 6.22, "HISS": 7.28, "r²SCAN": 5.4}, "in_HSE06": {"net_spin_moment_mu_B": 0, "atoms": [{"atom": "Ga67", "bonds_angstrom": {"Ga58": 2.396, "Ga56": 2.401, "Ga46": 2.439}, "bond_angles_degrees": [110.6, 115.2, 115.4], "iao_charge": -0.04, "iao_charge_in_the_clean_stack": 0.08}, {"atom": "Ga46", "bonds_angstrom": {"Ga67": 2.439, "As39": 2.456, "As41": 2.461, "As31": 2.544}, "bond_angles_degrees": [106.0, 106.5, 106.7, 109.0, 113.9, 114.2], "iao_charge": -0.03, "iao_charge_in_the_clean_stack": 0.08}, {"atom": "Ga58", "bonds_angstrom": {"Ga67": 2.396, "As60": 2.45, "As70": 2.469, "As47": 2.535}, "bond_angles_degrees": [101.7, 106.2, 106.8, 111.6, 113.0, 116.2], "iao_charge": -0.02, "iao_charge_in_the_clean_stack": 0.08}, {"atom": "Ga56", "bonds_angstrom": {"Ga67": 2.401, "As55": 2.444, "As68": 2.464, "As45": 2.523}, "bond_angles_degrees": [106.2, 106.9, 108.9, 110.1, 111.2, 113.3], "iao_charge": -0.03, "iao_charge_in_the_clean_stack": 0.08}, {"atom": "As62", "bonds_angstrom": {"Ga50": 2.425, "Ga72": 2.431, "Ga76": 2.462}, "bond_angles_degrees": [100.8, 101.9, 103.7], "iao_charge": -0.19, "iao_charge_in_the_clean_stack": -0.09}, {"atom": "As64", "bonds_angstrom": {"Ga52": 2.419, "Ga69": 2.432, "Ga78": 2.45}, "bond_angles_degrees": [102.1, 102.6, 103.5], "iao_charge": -0.19, "iao_charge_in_the_clean_stack": -0.08}, {"atom": "As79", "bonds_angstrom": {"Ga94": 2.381, "Ga82": 2.426, "Ga84": 2.43}, "bond_angles_degrees": [95.6, 101.8, 109.7], "iao_charge": -0.15, "iao_charge_in_the_clean_stack": -0.1}], "distances_across_the_defect_angstrom": {"Ga67–Ga58": 2.4, "Ga67–Ga56": 2.4, "Ga67–Ga46": 2.44, "Ga46–Ga56": 3.98, "Ga58–Ga56": 4.05, "Ga46–Ga58": 4.09}, "new_bonds_angstrom": {"Ga46–Ga67": 2.44, "Ga56–Ga67": 2.4, "Ga58–Ga67": 2.4}, "broken_bonds_angstrom": {"As62–Ga67": 3.83, "As64–Ga67": 3.91, "Ga67–As79": 3.44}, "largest_move_of_a_host_atom_angstrom": {"within 5 Å": 2.42, "beyond": 0.18}, "localised_orbitals": [{"eV": 0.4, "spin": "both", "filling": 1.0, "share_on_the_near_atoms": 0.65, "largest_shares": {"Ga67": 0.14, "Ga56": 0.11, "As64": 0.09, "Ga46": 0.08}}, {"eV": 0.62, "spin": "both", "filling": 1.0, "share_on_the_near_atoms": 0.56, "largest_shares": {"As62": 0.11, "Ga67": 0.09, "Ga58": 0.07, "As70": 0.04}}], "included_correction_for_periodic_images_eV": 0.44, "near_atoms_angstrom": {"Ga67": [0.07, 0.0, 0.08], "Ga46": [-1.51, 0.01, -1.78], "Ga56": [1.34, 2.03, 0.14], "Ga58": [1.35, -2.01, 0.33], "As79": [0.06, -0.06, 3.52], "As62": [-2.69, 1.76, 2.06], "As47": [2.76, -1.98, -1.78], "As64": [-2.79, -1.77, 2.1], "As31": [-0.12, 0.02, -3.91], "As45": [2.76, 2.03, -1.95], "As39": [-2.92, 2.02, -1.86], "As60": [-0.06, -4.01, 0.18], "As41": [-2.94, -1.98, -1.9], "As55": [-0.05, 4.04, 0.14], "As68": [2.88, 2.07, 2.06], "As70": [2.92, -2.08, 2.23], "Ga36": [1.34, -1.94, -3.78], "Ga82": [1.31, 1.98, 3.92], "Ga69": [-1.58, -3.88, 2.13], "Ga50": [-4.26, 2.02, 0.23], "Ga52": [-4.27, -2.0, 0.2], "Ga72": [-1.6, 3.93, 2.09], "Ga84": [1.41, -1.98, 4.15], "Ga94": [-1.37, -0.14, 5.42], "Ga76": [-4.11, 1.92, 4.06], "Ga78": [-4.3, -2.01, 4.0]}}, "change of HSE06's formation energy in a cell of twice the area, eV": -0.01, "higher_forms_without_the_electronic_search": {"r²SCAN": [{"eV_higher": 0.11, "net_spin_moment_mu_B": 0, "new_bonds_angstrom": {"Ga46–Ga58": 2.38, "Ga56–Ga58": 2.4, "Ga58–Ga67": 2.4}, "broken_bonds_angstrom": {"As47–Ga58": 3.68, "Ga58–As60": 3.8, "Ga58–As70": 4.07}}, {"eV_higher": 0.19, "net_spin_moment_mu_B": 0, "new_bonds_angstrom": {"Ga46–Ga56": 2.39, "Ga56–Ga58": 2.4, "Ga56–Ga67": 2.4}, "broken_bonds_angstrom": {"As45–Ga56": 3.93, "As55–Ga56": 3.94, "Ga56–As68": 3.97}}, {"eV_higher": 0.7, "net_spin_moment_mu_B": 0, "new_bonds_angstrom": {"Ga46–Ga56": 2.84, "Ga46–Ga67": 2.73, "Ga58–Ga67": 2.83}}]}}], "to_add_to_HSE06's_formation_energies_eV": {"with As from GaAs that is in equilibrium with the element Ga": -0.93}, "agreement_of_the_functionals": {"formation_energies_of_one_sign": "7 of 7"}, "run_times": ["r²SCAN relaxation in our DFT code, 34 runs (216 to 217 atoms): 143 to 1,758 s each on 16 vCPUs (AMD EPYC, AMD EPYC 9755, Intel Xeon).", "search of the defect's forms with the learned potential PET-MAD, 2 runs (216 atoms): 330 to 357 s each on 16 vCPUs (AMD EPYC).", "r²SCAN single point with a search for lower states in our DFT code, 8 runs (216 to 217 atoms): 181 to 493 s each on 32 vCPUs (AMD EPYC, Intel Xeon).", "r²SCAN rough single points on the proposed forms in our DFT code, 8 runs (216 atoms): 158 to 588 s each on 16 vCPUs (AMD EPYC, AMD EPYC 9755, Intel Xeon, Intel Xeon 6975P-C).", "r²SCAN relaxation in our DFT code, 32 runs (216 atoms): 172 to 2,307 s each on 32 vCPUs (AMD EPYC, AMD EPYC 9755, Intel Xeon).", "relaxations with a learned potential, and not DFT, 14 runs (216 atoms): 5 to 17 s each on one shared H100.", "HSE06 relaxation in our DFT code, 3 runs (216 to 217 atoms): 416 to 3,035 s each on 32 vCPUs (AMD EPYC, Intel Xeon).", "HSE06 single point with a search for lower states in our DFT code, 19 runs (216 to 217 atoms): 64 to 91 s each on one H100.", "HSE06 relaxation in our DFT code, 16 runs (216 to 433 atoms): 21 to 260 s each on one H100.", "HISS single point with a search for lower states in our DFT code, 7 runs (216 atoms): 79 to 109 s each on one H100.", "HISS single point with a search for lower states in our DFT code (217 atoms): 97 s on one H200.", "TASK single point with a search for lower states in our DFT code, 7 runs (216 atoms): 20 to 36 s each on one H100.", "TASK single point with a search for lower states in our DFT code (217 atoms): 24 s on one H200.", "HSE06 relaxation in our DFT code (434 atoms): 2,775 s on 60 vCPUs (AMD EPYC)."]}